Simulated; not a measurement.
{"formula": "Na2PtC2", "space_group": "P-3m1", "property": "Seebeck coefficient against doping and temperature", "of": {"carriers": "holes"}, "method": {"name": "Boltzmann equation at a constant relaxation time, on HSE06's bands with spin–orbit coupling, as our own script fitted them to its levels and r²SCAN's", "program": "The DFT code and BoltzTraP2 26.3.1", "known_error": "In our tests on 16 doped crystals with gaps under 1 eV in r²SCAN, it missed 66 measured coefficients by 20 μV/K in the median, and nine in ten by under 70."}, "notes": ["BoltzTraP2 interpolated the bands from 493 k-points that symmetry leaves distinct, and misses further points near the edges by about 1 meV.", "The undoped values hang on the gap, and the coefficient above all on the assumption that electrons and holes have the same relaxation time. At 300 K they hold only for a perfect crystal, since a real one's defects can outnumber so few carriers. At 300 K the coefficient can be tens of μV/K off, since the sums count no state over 18 kT from the Fermi level.", "Each mass is that of one parabolic band with as many holes and the same conductivity or Seebeck coefficient. Those are of the holes alone, and count the undoped crystal's own among them.", "While one sign of carrier conducts, the coefficient depends on how the relaxation time changes with energy, and not on its length. The second set of values has scattering in proportion to the density of states, which in doped crystals missed measurements by more, nearly always falling short, and sometimes had the wrong sign.", "Doping only moves the Fermi level in the static crystal's bands, which is crude at 10²¹ per cm³. Phonon drag and polarons are left out, and whether the crystal can be so doped or so heated isn't calculated.", "The remaining notes are on the crystal's structure and ground state.", "The ground state's two gaps alone don't show whether spin–orbit coupling has inverted the bands.", "In an intermetallic compound, boride, carbide or silicide of a transition metal, the gap in r²SCAN can be too wide as well as too narrow.", "With spin–orbit coupling a gap in r²SCAN is usually too narrow, unless the bands are inverted, so it needn't be nearer the real one than the gap without."], "caution": "Some of these results are doubtful; see the notes after them.", "values": {"net_doping_per_cm3": [1e+18, 1e+19, 1e+20, 1e+21], "seebeck_coefficient_microvolt_per_K": {"300 K": [592, 396, 215, 92], "600 K": [584, 508, 315, 136], "900 K": [-74, 386, 355, 163]}, "seebeck_coefficient_with_scattering_by_density_of_states_microvolt_per_K": {"300 K": [508, 312, 136, 67], "600 K": [-7, 425, 250, 126], "900 K": [-364, -140, 302, 156]}, "seebeck_coefficient_by_axis_microvolt_per_K": {"a": {"300 K": [549, 352, 168, 37], "600 K": [-100, 424, 246, 70], "900 K": [-444, -308, 254, 100]}, "c": {"300 K": [594, 398, 217, 93], "600 K": [628, 511, 317, 137], "900 K": [56, 443, 357, 164]}}, "conductivity_over_relaxation_time_1e18_per_ohm_m_s": {"300 K": [0.054, 0.54, 5.4, 53], "600 K": [0.06, 0.53, 5.3, 52], "900 K": [0.47, 0.65, 5.2, 50]}, "conductivity_over_relaxation_time_by_axis_1e18_per_ohm_m_s": {"a": {"300 K": [0.0042, 0.041, 0.36, 1.8], "600 K": [0.0055, 0.026, 0.24, 1.4], "900 K": [0.19, 0.074, 0.18, 1.2]}, "c": {"300 K": [0.15, 1.5, 16, 160], "600 K": [0.17, 1.5, 15, 150], "900 K": [1.1, 1.8, 15, 150]}}, "undoped_seebeck_coefficient_microvolt_per_K": {"300 K": -522, "600 K": -234, "900 K": -148}, "undoped_seebeck_coefficient_with_scattering_by_density_of_states_microvolt_per_K": {"300 K": -999, "600 K": -532, "900 K": -365}, "undoped_seebeck_coefficient_by_axis_microvolt_per_K": {"a": {"300 K": -1043, "600 K": -594, "900 K": -438}, "c": {"300 K": -300, "600 K": -85, "900 K": -29}}, "undoped_conductivity_over_relaxation_time_1e18_per_ohm_m_s": {"300 K": 2.9e-05, "600 K": 0.037, "900 K": 0.51}, "undoped_conductivity_over_relaxation_time_by_axis_1e18_per_ohm_m_s": {"a": {"300 K": 1.3e-05, "600 K": 0.016, "900 K": 0.22}, "c": {"300 K": 6.1e-05, "600 K": 0.078, "900 K": 1.1}}, "undoped_carriers_of_each_sign_per_cm3": {"300 K": 140000000000000.0, "600 K": 1.8e+17, "900 K": 2.7e+18}, "fermi_level_below_the_valence_band_top_eV": {"300 K": [-0.11, -0.05, 0.03, 0.15], "600 K": [-0.28, -0.16, -0.03, 0.13], "900 K": [-0.38, -0.29, -0.11, 0.11]}, "conductivity_mass_in_electron_masses": {"300 K": [0.52, 0.52, 0.52, 0.53], "600 K": [0.53, 0.53, 0.53, 0.54], "900 K": [0.54, 0.54, 0.55, 0.56]}, "seebeck_mass_in_electron_masses": {"300 K": [2.1, 2.2, 2.3, 3.3], "600 K": [2.6, 2.6, 2.7, 2.7], "900 K": [2.5, 2.5, 2.5, 2.3]}, "highest_power_factor_over_relaxation_time_1e10_W_per_m_K2_s": {"300 K": 46, "600 K": 98, "900 K": 130}, "doping_at_that_power_factor_per_cm3": {"300 K": 9e+20, "600 K": 8e+20, "900 K": 9e+20}, "seebeck_coefficient_at_that_power_factor_microvolt_per_K": {"300 K": 98, "600 K": 153, "900 K": 173}, "with_a_coefficient_of_at_least_100_microvolt_per_K": {"highest_power_factor_over_relaxation_time_1e10_W_per_m_K2_s": {"300 K": 46}, "doping_at_that_power_factor_per_cm3": {"300 K": 8e+20}, "seebeck_coefficient_at_that_power_factor_microvolt_per_K": {"300 K": 102}}, "gap_of_these_bands_eV": 0.62}, "structure": {"cell": {"a": 4.484, "c": 5.189}, "sites": [["Na", "2d", "1/3", "2/3", 0.272], ["Pt", "1a", 0, 0, 0], ["C", "2c", 0, 0, 0.3781]], "relaxed_in": "r²SCAN", "starting_structure": "a calculated one from the Materials Project"}, "ground_state": {"method": "r²SCAN", "program": "dft", "energy_above_hull_meV_per_atom": 0, "magnetic_order": "none"}, "notes_on_the_results": {"notes": ["The bands are r²SCAN's, corrected by a fit to HSE06's own levels at 63 k-points. Near the edges the fit misses a point that is left out of it by about 1 meV, on average.", "The bands have a gap of 0.62 eV, against a gap of 0.16 eV in r²SCAN with spin–orbit coupling.", "Within 0.3 eV of their top, the valence bands have maxima at A (one valley). Valleys with a barrier of under 15 meV between them count as one.", "The undoped crystal's own electrons and holes change the coefficient by 10 μV/K or more up to 10¹⁸ per cm³ at 600 K and up to 10¹⁹ at 900 K, and the second set's often at heavier doping and lower temperature too. Those values, of which some even have their sign reversed, hang on the gap, and on giving electrons and holes the same relaxation time.", "The values without an axis are for grains of all orientations side by side. It can conduct under 5% as well in the plane of a and b as it does at best, so the coefficient there is of little use, and a few carriers of the other sign can set it.", "The highest power factor is sought among the dopings of 10¹⁷ to 10²¹ per cm³ that give the coefficient the carriers' own sign, and leave the Fermi level within 0.5 eV of the gap. At 300 K its coefficient is under 100 μV/K in size, so the carriers' own conduction of heat would leave a poor thermoelectric."]}, "run_times": {"this_property": ["r²SCAN+SOC single point with band energies, 4 runs (5 atoms, 243 k-points): from 4 s (bands at 88 k-points) to 32 s (bands at 252 k-points) on 16 vCPUs, summing to 48 s.", "r²SCAN+SOC single point with band energies (5 atoms, 243 k-points, bands at 17 k-points): 17 s on 4 vCPUs (Intel Xeon).", "Gaussian-process model of a hybrid's correction to the bands, 3 runs: 1 to 2 s each on 4 vCPUs (AMD EPYC), summing to 5 s.", "HSE06+SOC single point with band energies, 2 runs (5 atoms, 100 k-points, light settings): 23 s (bands at 20 k-points) and 61 s (bands at 26 k-points) on 16 vCPUs.", "BoltzTraP2, band interpolation and Boltzmann transport (5 atoms, 4 bands, 493 irreducible k-points): 47 s on 4 vCPUs (AMD EPYC).", "BoltzTraP2, band interpolation and search for valleys (5 atoms, 4 bands, 493 irreducible k-points): 36 s on 4 vCPUs (AMD EPYC).", "Together these used 42 vCPU-minutes."]}}